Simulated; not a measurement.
{"fragment": "AlH(dmap)", "formula": "AlC5H13NO", "abbreviations": {"dmap": "1-dimethylamino-2-propoxide, C5H12NO"}, "face": "NiAl(100)", "about": "Part of a network of reactions for the thermal atomic layer deposition of NiAl on itself. The slab was cut from the crystal at rev-vdW-DF2's lattice (a = 2.881 Å), and is 8.6 Å thick, with its lowest 57% of atoms held and Al outermost. In rev-vdW-DF2 its surface energy is 26% above that of the lowest face that was tried, (110), at chemical potentials midway between those of the film's equilibria with its two neighbouring solids. In rev-vdW-DF2's tests of this slab with Cl, CO and an adatom, a finer k-mesh than the energies' moved an energy of adsorption by up to 0.02 eV (1.4%), a wider cell (where the site was the same) by 0.007 eV (0.4%), and more held layers by 0.03 eV (1.9%), where the percentages are of those energies' mean size.", "method": "Plane-wave PAW DFT. rev-vdW-DF2 made the structures and vibrations, from starts that learned potentials proposed, and r²SCAN+rVV10, optB88-vdW and RPBE are single points on those structures. optB88-vdW is close kin to rev-vdW-DF2, so their agreement shows little, and RPBE has no dispersion, so it binds large fragments too weakly. A star marks what is adsorbed. Each fragment is alone in its cell on a clean face, where a film that grows is crowded and rough. Energies are electronic, with no zero-point energy unless they say so. The slab is Al48Ni36, with its lowest 48 atoms held, in a cell of 1.00 nm² by 27.5 Å, with a dipole correction. Its k-mesh is 2×2 shifted for structures and 3×3 shifted for energies, which are extrapolated from a Gaussian smearing of 0.2 eV. Each energy had a search for lower electronic states. rev-vdW-DF2's also tested for a magnet, and the other methods have spin only where it found one. Free molecules and solids were relaxed in rev-vdW-DF2 too, in cells and meshes of their own, and each method has one cutoff for them and the slab. Atoms count as bonded within 1.22 times the sum of their covalent radii plus 0.1 Å, and hollows of different stacking aren't told apart. Wavenumbers are with the slab held still, so by the reduced mass the stretch of a bond to one of its atoms is too low, by up to about half where that atom is much the lighter.", "search": "The learned potential PET-MAD relaxed 112 starts, which were made by docking it at random sites. It then tried 96 changes to the lowest. Another learned potential relaxed 144 more starts. DFT relaxed 4 of the proposed structures.", "known_errors": ["Against 9 binding energies of H, O and small molecules on Ru, Rh and Ir, derived from measurements, the mean absolute error was 0.33 eV (29% of the mean size) in rev-vdW-DF2, 0.49 (43%) in r²SCAN+rVV10, 0.33 (29%) in optB88-vdW and 0.29 (25%) in RPBE. In rev-vdW-DF2, all of them were too strong. RPBE's error is mostly that of NH₃ and two alkanes, which it binds too weakly or not at all. In rev-vdW-DF2, 7 differences between them of over 0.2 eV (0.61 on average) were 25% off, and 100% had the right sign. So rev-vdW-DF2 missed our pass mark (0.2 eV and 25%, with differences under 50% off and 85% right in sign). Trends between faces are barely tested. No measured case had a halogen, a precursor or a large ligand, or was on Mo or a compound.", "In all 26 whole reactions that were checked against tabulated enthalpies (of metal halides, carbonyls and RuO₄), all four methods put the way from the gaseous precursor to the film too far uphill, by a mean 1.6 to 1.9 eV a molecule (47% to 57% of the mean size). Their spread doesn't show this error, and how it's shared among the steps is unknown.", "A random 75 early fragments were searched again, about three times as hard and from another seed. In rev-vdW-DF2 that found a state over 0.1 eV lower (3% of a mean formation energy) in 6 of them, by at most 0.8 eV. The larger ones among them had had about 50 to 65 starts on PET-MAD, where later ones have 112."], "first_starts_that_became_something_else_on_PET-MAD": {"Al(dmap)* + H*": 3}, "formation_energy_eV": {"reaction": "Al(solid) + 5 CH4(g) + H2O(g) + NH3(g) → AlH(dmap)* + 6 H2(g)", "rev-vdW-DF2": 1.14, "r²SCAN+rVV10": 1.45, "optB88-vdW": 0.86, "RPBE": 3.58, "range": "2.72 eV, 155% of their mean size (0.59 eV without RPBE)", "signs": "agree"}, "in_rev-vdW-DF2": {"bonded": "Al to 4 Al and 1 Ni; O to 1 Al; H to 1 Al", "bonds_to_the_slab_Å": {"Al1–Al(s)": [2.54, 2.67, 2.74, 2.85], "Al1–Ni(s)": [2.96], "O8–Al(s)": [1.87], "H21–Al(s)": [1.72]}, "own_bonds_Å": {"C2–C6": 1.52, "Al1–O8": 1.9, "C6–O8": 1.44, "C6–C9": 1.53, "Al1–N12": 2.08, "C9–N12": 1.49, "N12–C13": 1.48, "N12–C17": 1.49, "Al1–H21": 1.82}, "bader_charge_e": -0.75, "bader_charges_e": {"Al1": 1.12, "C2": 0.01, "C6": 0.49, "O8": -1.45, "C9": 0.29, "N12": -1.12, "C13": 0.29, "C17": 0.28}, "work_function_eV": {"clean": 4.22, "with_it": 2.46}, "d_band_centre_of_the_bonded_atoms_when_clean_eV": -1.98, "largest_move_of_a_slab_atom_Å": 0.18, "poses_and_their_eV_above_it_on_the_structures_mesh": [["Al to 4 Al and 1 Ni; O to 1 Al; H to 1 Al", 0.0], ["Al to 4 Al; O to 1 Al; H to 1 Al", 0.05]], "structure_Å": "Al1 0.00 0.00 1.66; C2 3.72 0.65 3.42; H3 3.98 1.07 4.40; H4 4.36 1.12 2.66; H5 3.93 -0.43 3.42; C6 2.26 0.90 3.11; H7 2.07 1.99 3.04; O8 1.87 0.31 1.86; C9 1.35 0.25 4.16; H10 1.64 -0.81 4.24; H11 1.46 0.73 5.14; N12 -0.07 0.29 3.72; C13 -0.87 -0.78 4.36; H14 -0.43 -1.76 4.13; H15 -0.89 -0.64 5.46; H16 -1.89 -0.75 3.97; C17 -0.69 1.61 3.99; H18 -0.11 2.40 3.51; H19 -1.70 1.63 3.56; H20 -0.74 1.78 5.08; H21 0.40 -1.77 1.68; Ni(s) 0.26 -0.02 -1.28; Al(s) -1.94 -0.37 0.06; Al(s) 0.61 -2.09 0.00; Al(s) -0.26 2.09 0.03; Al(s) 2.30 0.44 0.04"}, "run_times": ["a search for a fragment's poses with the learned potential PET-MAD (105 atoms): 949 s on 16 vCPUs (Intel Xeon).", "relaxations with a learned potential, and not DFT (105 atoms): 30 s on one shared H100.", "rev-vdW-DF2 relaxation of a slab, 5 runs (84 to 105 atoms): 53 to 375 s each on 16 vCPUs (AMD EPYC, Intel Xeon).", "rev-vdW-DF2 single point on a slab, with a search for lower electronic states, 4 runs (84 to 105 atoms): 37 to 1,332 s each on 16 vCPUs (AMD EPYC, Intel Xeon).", "r²SCAN+rVV10 single point on a slab, with a search for lower electronic states, 2 runs (84 to 105 atoms): 130 to 220 s each on 16 vCPUs (AMD EPYC, Intel Xeon).", "optB88-vdW single point on a slab, with a search for lower electronic states, 2 runs (84 to 105 atoms): 73 to 98 s each on 16 vCPUs (Intel Xeon).", "RPBE single point on a slab, with a search for lower electronic states, 2 runs (84 to 105 atoms): 44 to 50 s each on 16 vCPUs (AMD EPYC, Intel Xeon).", "rev-vdW-DF2 force constants of an adsorbate by finite differences in the DFT code, 4 runs (105 atoms): 418 to 1,119 s each on 16 vCPUs (AMD EPYC, Intel Xeon)."]}